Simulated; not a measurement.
{"formula": "BaAg2O2", "space_group": "I4_1/amd", "property": "relaxed structure and formation energy", "method": {"name": "r²SCAN", "program": "dft", "known_error": "On oxides and halides in our tests, it missed measured formation enthalpies by 0.07 eV per atom and volumes by 1% on average. Its competing phases and elements may have used any of our builds. Put on one zero, their energies agreed within 0.13 meV per atom in nine of ten, but about one magnetic run in fifty ended in another state."}, "notes": ["A learned potential took the relaxation's first steps, and DFT finished it. No distortion of lower symmetry was looked for, except any that an order of spins or orbitals brings, so the crystal may be unstable against one.", "The hull is built from a list of measured and predicted phases of these elements, in the same method. Most of those were relaxed by a learned potential and then loosely by DFT, which in a few left the potential's cell as it was.", "In our tests the cohesive energies of 22 transition metals missed by 0.4 eV per atom on average, and a compound carries its elements' errors in proportion.", "The formation energy is relative to fcc Ag, bcc Ba and O₂ molecules.", "Our list of phases has no other structure of this formula, so none was compared.", "The relaxed crystal is itself among the listed phases, one from the Materials Project.", "r²SCAN puts Cu's and Ag's filled d levels too high, so such a compound's gap is typically 0.8 to 1.5 eV too narrow, and can close."], "values": {"formation_energy_eV_per_atom": -1.279, "energy_above_hull_meV_per_atom": 17, "cohesive_energy_eV_per_atom": 3.97, "band_gap_eV": 2.17, "gap_is_direct": true, "least_direct_gap_eV": 2.17, "density_g_per_cm3": 6.9, "volume_Å3_per_atom": 18.54, "magnetic_order": "none", "dimensions_of_bonding": 3, "is_polar": false, "nearest_neighbours_Å": {"Ag–O": 2.08, "Ba–O": 2.58}, "neighbours": {"Ag": "2 O at 2.08 Å (180° apart) and 2 Ag at 2.93 Å", "Ba": "6 O (2 at 2.58 and 4 at 2.93 Å, the nearest two 180° apart) [BaO₆ octahedron, uneven bonds]", "O": "2 Ag at 2.08 Å (90° apart) and 3 Ba (1 at 2.58 and 2 at 2.93 Å)"}, "shortest_distances_of_other_pairs_Å": {"Ag–Ba": 3.54, "Ba–Ba": 3.99}, "lowest_mixture_of_other_formulas": [{"formula": "BaAgO2", "space_group": "P4/mmm", "share_of_atoms": 0.8, "formation_energy_eV_per_atom": -1.62, "structure_is_from": "the Materials Project"}, {"formula": "Ag", "share_of_atoms": 0.2}], "energy_above_that_mixture_meV_per_atom": 17}, "structure": {"origin_choice": 2, "cell": {"a": 5.856, "c": 10.813}, "sites": [["Ag", "8c", 0, 0, 0], ["Ba", "4b", 0, 0.25, 0.375], ["O", "8e", 0, 0.25, 0.1363]], "relaxed_in": "r²SCAN", "before_relaxation": {"source": "a calculated one from the Materials Project", "space_group": "I4_1/amd", "origin_choice": 2, "cell": {"a": 5.864, "c": 10.902}, "sites": [["Ag", "8c", 0, 0, 0], ["Ba", "4b", 0, 0.25, 0.375], ["O", "8e", 0, 0.25, 0.1348]]}}, "notes_on_the_results": {"notes": ["Through its 6 O, Ba shares edges with 4 Ba, and corners with 4 Ba (Ba–O–Ba 175°). That count leaves out Ag.", "No moments survive from a start with parallel spins.", "The band gap is direct, at Γ."]}, "run_times": {"relaxation_and_ground_state": ["r²SCAN single point, 2 runs (10 atoms): 6 s (75 k-points, spin-polarised) and 7 s (200 k-points) on 4 vCPUs.", "r²SCAN relaxation (10 atoms, 75 k-points, 5 steps): 14 s on 4 vCPUs (Intel Xeon Platinum 8488C).", "r²SCAN single point with band energies, 2 runs (10 atoms, 75 k-points): 8 s (bands at 3 k-points) and 32 s (bands at 38 k-points) on 4 vCPUs.", "Together these used 4.5 vCPU-minutes."]}}